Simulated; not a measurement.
{"formula": "Cs2Ce2Se3S", "space_group": "P3m1", "property": "magnetic ground state among collinear orders", "method": {"name": "r²SCAN+rVV10", "program": "dft", "known_error": "On compounds of Ce, Yb and the actinides in our tests, it told rightly whether a magnet has a net moment or is an antiferromagnet in 29 of 41, and gave moments to 30 of 43 that have no magnetic order. Its competing phases and elements may have used any of our builds. Put on one zero, their energies agreed within 0.13 meV per atom in nine of ten, but about one magnetic run in fifty ended in another state."}, "notes": ["The moments are spins alone, and a site's is that within a sphere whose radius is about 0.4 of its atom's shortest bond.", "A label such as Ce1 counts that element's sites, in the structure's order.", "r²SCAN leaves the 4f electron of trivalent Ce at the Fermi level, which can make an insulator a metal. A partly filled 4f shell has several states in r²SCAN, and a calculation can end in one that is up to 0.1 eV per atom above the lowest.", "The nearest spins form triangles, whose three spins can't all be opposed. So a non-collinear order, which this search leaves out, may be lower.", "The moment on Ce is the spin alone, without the orbital moment, which opposes the spin and is usually larger."], "caution": "Some of these results are doubtful; see the notes after them.", "values": {"magnetic_order": "antiferromagnetic", "kind_of_order_is_decided_in_this_method": false, "net_moment_μB_per_formula_unit": 0.0, "site_moments_μB": {"Ce1": [1.01, -1.01], "Ce2": [1.01, -1.01]}, "list_of_orders": [{"order": "spins opposed in 2/3 of the Ce1–Ce1 pairs at 4.36 Å, 2/3 of the Ce2–Ce2 pairs at 4.36 Å, all of the Ce1–Ce2 pairs at 8.11 Å and all at 8.36 Å", "energy_meV_per_magnetic_atom": -144}, {"order": "spins opposed in 2/3 of the Ce1–Ce1 pairs at 4.36 Å, 2/3 of the Ce2–Ce2 pairs at 4.36 Å, all of the Ce1–Ce2 pairs at 8.11 Å and none at 8.36 Å", "energy_meV_per_magnetic_atom": -144}, {"order": "spins opposed in none of the Ce1–Ce1 pairs at 4.36 Å, 2/3 of the Ce2–Ce2 pairs at 4.36 Å, half of the Ce1–Ce2 pairs at 8.11 Å and half at 8.36 Å", "energy_meV_per_magnetic_atom": -144}, {"order": "the ground state's order (spins opposed in 2/3 of the Ce1–Ce1 pairs at 4.36 Å, 2/3 of the Ce2–Ce2 pairs at 4.36 Å, none of the Ce1–Ce2 pairs at 8.11 Å and none at 8.36 Å)", "energy_meV_per_magnetic_atom": -43}, {"order": "parallel spins", "energy_meV_per_magnetic_atom": 0}]}, "structure": {"cell": {"a": 4.364, "c": 16.467}, "sites": [["Cs", "1a", 0, 0, 0], ["Cs", "1b", "1/3", "2/3", 0.4925], ["Ce", "1c", "2/3", "1/3", 0.2387], ["Ce", "1c", "2/3", "1/3", 0.7465], ["Se", "1a", 0, 0, 0.3373], ["Se", "1a", 0, 0, 0.6488], ["Se", "1b", "1/3", "2/3", 0.8446], ["S", "1b", "1/3", "2/3", 0.1511]], "relaxed_in": "r²SCAN+rVV10", "starting_structure": "a calculated one from the Open Quantum Materials Database"}, "ground_state": {"method": "r²SCAN+rVV10", "program": "dft", "energy_above_hull_meV_per_atom": 2}, "notes_on_the_results": {"notes": ["By their coarse meshes of k-points, the list's energies can be several meV off.", "The magnetic order is undecided, since the lowest states are too close to rank with confidence. One of them has a net moment of 1.0 μB per formula unit, and the values are for another. Spins are opposed in 2/3 of the Ce1–Ce1 pairs at 4.36 Å and in 2/3 of the Ce2–Ce2 pairs at 4.36 Å. The spins form alternating (100) layers, 3.8 Å apart.", "This is the lowest state found from 11 collinear starts. The list's distances and energies, per Ce, are from rougher runs with fewer k-points, on the structure relaxed from parallel spins. With the full k-points, and relaxed only where that promised a gain, this state lies 0.2 meV per Ce below parallel spins. Relaxing this order promised next to no gain, so its structure is the one to which the parallel start relaxed. The order that is lowest in the list ends 35 meV per Ce above this one. The list leaves out further states, from −144 up. In the list, the state at 0 is a metal.", "The list's differences are far larger than the final runs', so its states probably have other fillings of the orbitals, and those differences aren't couplings of the spins.", "Beside the open 4f shell of trivalent Ce, the gap in r²SCAN+rVV10 usually opens at the 4f levels, and one of this size was typically a third of HSE06's in our tests."]}}